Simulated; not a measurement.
{"formula": "LaRuIrSi2", "space_group": "I-4m2", "property": "optical response and colour of a metal", "method": {"name": "r²SCAN", "program": "dft", "known_error": "In our tests on 21 metals, its reflectance near 633 nm missed the measured one by 4 percentage points in the median, but by 19 to 28 in copper, TiN and AuAl₂, and in an earlier test by 38 in VN."}, "notes": ["The spectrum is that of independent particles, without local fields or spin–orbit coupling. The free electrons' damping isn't calculated, but taken as 0.1 eV. The transitions between bands are smeared by 0.1 eV, and their lifetimes, which would smooth peaks and dips, are left out.", "A reflectance is a flat surface's at normal incidence, and the colour is that of its mirror reflection in daylight. They and ε are means over polarisations. The film is free-standing and has that mean ε, and the sunlight is AM1.5G. The sphere is far smaller than the wavelength, and a value for a range is a mean over photon energy.", "r²SCAN misplaces the f levels of La, so the transitions from or to them are unreliable.", "The lowest plasmon is taken as the first energy at which ε₁ rises through zero with an ε₂ under 2, or under 5 if that zero is sharp. The strongest peak of energy loss can lie far higher. Over 8 eV ε₁ often grazes zero, so the plasmon can be many eV wide, and another zero could have counted. Its energy hasn't been tested against measurement."], "values": {"unscreened_plasma_energy_of_free_electrons_eV": 4.26, "least_unscreened_plasma_energy_over_polarisations_eV": 3.37, "polarisation_of_plasmon_and_onset": "along c", "lowest_plasmon_eV": 15.5, "interband_onset_eV": null, "reflectance_percent": {"450 nm": 39, "550 nm": 44, "633 nm": 44, "650 nm": 44}, "permittivity_at_633_nm": {"ε1": 5.9, "ε2": 15}, "interband_ε2": {"0.5 eV": 21, "0.75 eV": 24, "1 eV": 21, "1.25 eV": 12, "1.5 eV": 12, "2 eV": 15, "3 eV": 12, "5 eV": 11}, "colour_CIELAB": {"L*": 72, "a*": -3, "b*": 4, "C*": 5}, "sunlight_absorbed_by_an_opaque_piece_percent": 50, "daylight_through_a_10_nm_film_percent": 30, "width_of_hyperbolic_range_eV": 0.0, "absorption_of_a_small_sphere_in_water_um2_per_um3": {"400 to 700 nm": 15, "700 to 1350 nm": 7.9}, "mean_interband_ε2_from_800_to_2500_nm": 18}, "structure": {"cell": {"a": 4.182, "c": 10.151}, "sites": [["La", "2a", 0, 0, 0], ["Ru", "2c", 0, 0.5, 0.25], ["Ir", "2d", 0, 0.5, 0.75], ["Si", "4e", 0, 0, 0.3648]], "relaxed_in": "r²SCAN", "starting_structure": "a calculated one from the Open Quantum Materials Database"}, "ground_state": {"method": "r²SCAN", "program": "dft", "energy_above_hull_meV_per_atom": 0, "magnetic_order": "none"}, "notes_on_the_results": {"notes": ["The free electrons' plasma energy is 4.26 eV (3.4 across c and 5.6 along c). The plasmon is given for light polarised along c, where the crystal conducts best. That polarisation's ε₁ first rises through zero at 1.69 eV, but with an ε₂ of 7.2 that is too damped to count as a plasmon. The lowest zero that is sharp, or has little loss, is the plasmon at 15.50 eV.", "Up to 8 eV, the mean ε₂ of the transitions between bands has local peaks of 16 at 2.4 eV and 12 at 4.9 eV. For light polarised along c, the ε₂ of the transitions between bands is already over 1 at 0.3 eV, the lowest energy that is looked at, so no onset is given. A clear window, in which it stays under 1 just above the plasmon, is looked for only where the plasmon lies under 5 eV.", "At 633 nm, depending on the polarisation, it reflects 47% across c and 39% along c, a contrast of 8 points.", "Between 0.5 and 5 eV, a small sphere of it in water absorbs with its most prominent peak at 1.56 eV, where its cross-section for each volume is 12 μm² per μm³ and ε is −2.9 + 6.8i for the polarisation that absorbs most. By 5 eV that cross-section has risen further, to 41. The sphere's plasmon needs ε₁ near −3.5 and a small ε₂.", "From 5.74 eV to 7.23 eV, ε₁ is negative for one polarisation and positive for another, and that is the widest of several such stretches. But to count as hyperbolic it has to be larger in size than ε₂ in both, and no such range is 0.05 eV wide. Within that stretch it comes nearest at 6.73 eV, where ε is 1.2 + 7.2i across c and −1.3 + 7.7i along c."]}, "run_times": {"this_property": ["r²SCAN single point with independent-particle optics (5 atoms, 864 k-points, 76 bands, k·p interpolation between the k-points): 62 s on 4 vCPUs (AMD EPYC)."]}}